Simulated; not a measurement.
{"formula": "C4H4N6S2", "space_group": "C2/c", "property": "relaxed structure and formation energy", "method": {"name": "r²SCAN+rVV10", "program": "dft", "known_error": "On molecular and organic crystals with hydrogen in our tests, none with a Hubbard U, it put 14 formation energies 0.1 eV per atom below their measured enthalpies, and made volumes 5% too small, on average. Its competing phases and elements may have used any of our builds. Put on one zero, their energies agreed within 0.13 meV per atom in nine of ten, but about one magnetic run in fifty ended in another state."}, "notes": ["The hull is built from a list of measured and predicted phases of these elements, in the same method. Most of those were relaxed by a learned potential and then loosely by DFT, which in a few left the potential's cell as it was.", "The formation energy leaves out zero-point energy, which matters with so much hydrogen, and in our tests those of compounds rich in N–H bonds lay 0.06 to 0.19 eV per atom below their measured enthalpies.", "The cohesive energy is relative to free atoms, and not to free molecules.", "An organic compound can lie far above the hull and still keep, since its bonds change only over high barriers.", "The groups are judged by their atoms' distances, and leave out bonds to metals.", "A label such as C1 counts that element's sites, in the structure's order.", "The formation energy is relative to graphite, H₂ molecules, N₂ molecules and orthorhombic S₈.", "Our list of phases has no other structure of this formula, so none was compared.", "In a crystal of molecules, the gap in r²SCAN+rVV10 was typically 35 to 45% narrower than by G₀W₀ in our tests."], "values": {"formation_energy_eV_per_atom": 0.067, "energy_above_hull_meV_per_atom": 221, "cohesive_energy_eV_per_atom": 4.63, "band_gap_eV": 3.73, "gap_is_direct": false, "least_direct_gap_eV": 3.76, "density_g_per_cm3": 1.85, "volume_Å3_per_atom": 11.23, "magnetic_order": "none", "covalent_groups_of_non_metals_per_formula_unit": {"C4H4N6S2": 1}, "dimensions_of_bonding": 0, "is_polar": false, "nearest_neighbours_Å": {"H–N": 1.05, "C–H": 1.08, "C–N": 1.33, "C–S": 1.75}, "neighbours": {"C1": "2 N at 1.33 and 1.36 Å (114° apart) and 1 S at 1.75 Å", "C2": "1 H at 1.08 Å and 2 N at 1.33 and 1.34 Å (N–C–N 110°)", "H1": "1 N at 1.05 Å, facing 1 N at 1.79 Å (N–H···N 176°)", "H2": "1 C at 1.08 Å", "N1": "1 C at 1.33 Å and 1 N at 1.35 Å (C–N–N 103°)", "N2": "2 C at 1.33 and 1.36 Å (103° apart)", "N3": "1 H at 1.05 Å, 1 C at 1.34 Å and 1 N at 1.35 Å (C–N–N 110°)", "S": "1 C at 1.75 Å and 1 S at 2.08 Å (C–S–S 102°)"}, "lowest_mixture_of_other_formulas": [{"formula": "(NH4)2S5", "space_group": "P2_1/c", "share_of_atoms": 0.375, "formation_energy_eV_per_atom": -0.3, "structure_is_from": "the Materials Project"}, {"formula": "N2", "space_group": "P4_2/mnm", "share_of_atoms": 0.275, "formation_energy_eV_per_atom": -0.047, "structure_is_from": "the Materials Project"}, {"formula": "C", "share_of_atoms": 0.225}, {"formula": "C3H6N6", "space_group": "P2_1/c", "share_of_atoms": 0.125, "formation_energy_eV_per_atom": -0.23}], "energy_above_that_mixture_meV_per_atom": 221}, "measured": ["Measured at an unlisted temperature: a = 14.052 Å, b = 6.404 Å, c = 9.928 Å and β = 122.18° (Liu et al., Acta Crystallographica E, 2007; COD 2217268). The relaxed volume is 5.0% smaller. In the measured cell, the relaxed fractional coordinates put every atom but H within 0.07 Å of its measured place, and every H within 0.21 Å. A measured place of H is often rough, above all where it was found with X-rays, which hardly see H and put it too near the atom that it is bonded to.", "Measured: volume 11.82 Å³/atom (293 K, diffraction)."], "structure": {"cell": {"a": 13.663, "b": 6.268, "c": 9.901, "beta": 122.06}, "sites": [["C", "8f", 0.1123, 0.2254, 0.46], ["C", "8f", 0.1428, 0.0802, 0.0636], ["H", "8f", 0.1345, 0.0369, 0.7626], ["H", "8f", 0.1566, 0.2488, 0.089], ["N", "8f", 0.1131, 0.2579, 0.5929], ["N", "8f", 0.1311, 0.0183, 0.4373], ["N", "8f", 0.1324, 0.061, 0.6566], ["S", "8f", 0.0894, 0.4285, 0.3248]], "relaxed_in": "r²SCAN+rVV10", "before_relaxation": {"source": "a measured one from the Crystallography Open Database", "space_group": "C2/c", "cell": {"a": 14.052, "b": 6.404, "c": 9.928, "beta": 122.18}, "sites": [["C", "8f", 0.111, 0.2257, 0.4573], ["C", "8f", 0.1436, 0.0723, 0.0609], ["H", "8f", 0.1365, 0.038, 0.744], ["H", "8f", 0.16, 0.225, 0.083], ["N", "8f", 0.1112, 0.2564, 0.5892], ["N", "8f", 0.1315, 0.0243, 0.435], ["N", "8f", 0.1325, 0.0621, 0.6529], ["S", "8f", 0.0868, 0.4255, 0.3217]]}}, "notes_on_the_results": {"notes": ["DFT reaches this structure both by itself and after a learned potential has taken the relaxation's first steps. No distortion of lower symmetry was looked for, except any that an order of spins or orbitals brings, so the crystal may be unstable against one.", "The strongest bonds, judged by their lengths, form separate C₄H₄N₆S₂ groups, and the shortest contact between those is H–N at 1.79 Å. Between atoms other than H it is N–N at 2.83 Å.", "The relaxed crystal is itself among the listed phases, and the Materials Project or the COD lists a sample in its space group.", "No moments survive from a start with parallel spins.", "The band gap is indirect, from Γ to a point near k = (0, 0.47, 0). The least direct gap lies at a point near k = (0, 0.2, 0). Here k is in the reciprocal axes of the conventional cell."]}, "run_times": {"relaxation_and_ground_state": ["The learned potential PET-MAD, first guess at the structure, which DFT may not use (32 atoms): 27 s on 4 vCPUs (AMD EPYC).", "r²SCAN+rVV10 single point, 2 runs (32 atoms, 30 k-points, spin-polarised): 7 to 10 s each on 16 vCPUs (AMD EPYC).", "r²SCAN+rVV10 relaxation, 5 runs (32 atoms): from 6 s (30 k-points, 2 steps) to 16 s (30 k-points, 13 steps) on 16 vCPUs (AMD EPYC), summing to 51 s.", "r²SCAN+rVV10 single point with band energies, 2 runs (32 atoms, 30 k-points): 8 s (bands at 29 k-points) and 11 s (bands at 84 k-points) on 16 vCPUs (AMD EPYC).", "Together these used 25 vCPU-minutes."]}}